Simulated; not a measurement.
{"material": "amorphous SiO₂/largely crystalline HfO₂ with an oxide layer of 75% Be and 25% Ti", "family": "dipole layers between amorphous silica and largely crystalline hafnia", "design": {"dopant": "Ti", "codopant": "Be", "share": 75}, "added_cations_1e14_per_cm2": {"Be": 5.44, "Ti": 1.81}, "method": "Learned potentials made this structure. NEP89 quenched the two films, and PET-MAD relaxed them, and then, with every mass set to 25 u, melted the middle of the stack at 5000 K, held it at 3200 K for 4.5 ps, cooled it to 1400 K in 9 ps and then to 100 K, and relaxed it. r²SCAN at 500 eV (PAW, Γ point, dipole correction) then relaxed it for up to 12 steps, towards 0.12 eV/Å. Atoms tagged 0 stayed where the potentials put them, and those tagged 2 moved as one body. The undoped stacks' and crystalline oxides' values were calculated beforehand in the DFT code, with the same PAW files. A threshold shift is the vacuum step of a blank, which is the same stack with a layer of HfO₂, less this stack's.", "check_against_measurements": "This method missed its check: for six elements, differences between mean shifts were 0.32 V off, where 0.25 was allowed and predicting no change gives 0.44. That supports a large change's direction, and not its size. The other quantities are unchecked. No measured shift was compared for Be. Measured with Ti alone, in other stacks: about +0.25 V for 1 nm of its oxide (Maeng et al., Applied Physics Letters 96, 082905, 2010).", "limits": "There is no silicon channel, gate metal or fixed charge, and the layer was put at the interface by hand. The potentials have no explicit long-range electrostatics. PET-MAD's energies favour large dipoles more than r²SCAN's do, so it probably exaggerates differences between layers. The slab's free faces can set its gap. The melt's height is fixed by an assumed volume for each oxide, which the added thickness mostly repeats.", "note": "This is one small glass. Its step scatters from glass to glass by 0.6 to 1.2 V, depending on the layer, so only the mean of many is a prediction. A state's shares are as the DFT code divides it among the atoms, and another division would give other shares.", "zero_of_the_shifts": "The blank only adds HfO₂ to HfO₂, which should shift nothing, yet its vacuum step lies 0.26 ± 0.05 V from that of the stack with no layer, for an unknown cause. So the zero of these shifts is unsure by about that much, and those from the blank were mostly more negative than the measured ones.", "threshold_shift_of_all_cells_V": {"mean": 0.125, "standard_error": 0.074, "cells": 128, "mean_from_the_stack_with_no_layer": 0.389}, "r2SCAN": {"vacuum_step_hafnia_less_silica_eV": -2.471, "slab_gap_eV": 3.362, "highest_filled_state_shares": {"O": 0.95, "Si": 0.02, "Hf": 0.01, "Be": 0.01, "Ti": 0.0}, "lowest_empty_state_shares": {"O": 0.21, "Si": 0.0, "Hf": 0.07, "Be": 0.0, "Ti": 0.71}, "threshold_shift_V": 1.417, "largest_force_left_eV_per_angstrom": 0.089, "dopants": {"Be": {"effective_coordination_number": 3.14, "oxygen_bond_angstrom": 1.569, "share_of_its_oxygens_on_Si": 0.19, "share_of_its_oxygens_on_Hf": 0.81}, "Ti": {"effective_coordination_number": 4.17, "oxygen_bond_angstrom": 1.892, "share_of_its_oxygens_on_Si": 0.1, "share_of_its_oxygens_on_Hf": 1.0}}, "Si_O_Si_bridges": 43, "oxygens_on_one_Si": 10, "O_O_bonds": 0}, "structure_from_the_learned_potentials": {"cell_angstrom": [10.5, 10.5, 28.0], "elements": "O Si O O O Si Si Si Si O O Si O O Si O O Si O O O Si O O O O O Si Si Si O O O O O Si O Si O Si O O O Si Si O O O Si Si O O Si O Si O O O O O O Si O O Si O O O O O O Si Hf O O Hf O Hf O Hf O O Hf O Hf O O O O O Hf Hf Hf O O Hf O O O Hf O Hf O Hf O O O O Hf Hf Hf Hf O Hf O O O Hf O O O O O Hf O Hf O O O O Hf O O O O Hf O O O O O Hf O O O O O Be Be O O Be O Be Ti O Be O Be O O Ti", "tags": "000101101000011110101101111000110100010111000001100111101000011001010111222211211122221111112221221122221111221112222112212122111112211121222211111111111111111111", "positions_angstrom": [[9.705, 2.914, 5.286], [5.353, 4.503, 6.696], [2.316, 9.972, 5.81], [1.872, 8.96, 13.136], [0.91, 6.389, 7.626], [9.117, 4.46, 13.688], [6.528, 9.41, 10.957], [0.956, 6.766, 6.027], [0.289, 6.683, 11.06], [6.154, 0.969, 7.892], [7.594, 1.298, 5.724], [10.492, 2.656, 8.436], [0.578, 3.699, 7.34], [7.656, 8.526, 10.176], [4.807, 2.801, 10.97], [1.386, 7.257, 9.98], [1.036, 0.924, 13.146], [9.18, 1.547, 6.062], [5.408, 9.92, 9.906], [6.654, 5.392, 6.317], [1.408, 5.557, 11.77], [4.749, 1.666, 13.768], [1.204, 1.643, 8.814], [3.673, 0.501, 13.551], [5.521, 5.075, 15.395], [5.29, 2.108, 12.332], [9.267, 4.329, 12.063], [7.882, 5.614, 7.322], [3.874, 9.891, 6.347], [2.011, 6.292, 8.812], [9.407, 6.52, 10.174], [6.632, 6.17, 10.095], [5.508, 2.968, 6.179], [3.612, 3.839, 11.364], [10.183, 0.298, 5.713], [0.75, 9.684, 6.276], [4.953, 0.424, 5.644], [7.949, 7.063, 9.639], [9.308, 1.839, 7.661], [2.117, 4.296, 10.995], [9.642, 0.153, 9.718], [6.126, 3.626, 10.545], [0.666, 5.363, 5.204], [6.073, 1.426, 6.326], [3.725, 6.947, 6.509], [9.153, 5.271, 6.478], [5.13, 4.514, 8.317], [2.154, 4.799, 9.442], [9.999, 3.148, 11.255], [10.303, 4.247, 6.019], [4.221, 5.457, 6.052], [9.824, 3.416, 9.676], [0.72, 0.11, 9.279], [7.445, 0.192, 11.375], [6.34, 4.723, 9.416], [3.804, 10.355, 7.911], [9.335, 1.794, 11.734], [2.442, 7.147, 5.573], [4.506, 8.368, 6.272], [0.769, 9.697, 7.909], [0.193, 8.203, 5.81], [9.036, 0.297, 11.224], [10.218, 7.336, 15.307], [7.91, 7.113, 7.973], [4.909, 0.551, 8.861], [4.209, 8.497, 14.322], [7.689, 4.542, 8.544], [4.372, 1.803, 9.765], [3.37, 6.848, 8.105], [5.938, 8.686, 12.22], [2.702, 5.687, 14.801], [0.996, 10.028, 12.281], [0.877, 6.493, 22.358], [0.868, 2.491, 20.79], [0.876, 5.016, 20.974], [4.375, 1.239, 22.37], [6.441, 8.07, 14.958], [2.027, 1.517, 14.681], [2.626, 5.343, 22.79], [0.752, 7.838, 18.723], [0.982, 4.605, 17.637], [9.828, 1.284, 18.352], [6.124, 3.903, 21.264], [6.127, 0.091, 22.796], [0.873, 1.236, 22.37], [7.873, 10.27, 20.976], [6.038, 6.3, 18.791], [9.5, 8.958, 19.188], [0.114, 4.767, 14.226], [3.953, 5.474, 17.427], [0.962, 6.54, 14.035], [2.95, 10.04, 17.465], [7.875, 6.492, 22.36], [4.371, 7.74, 20.782], [0.875, 10.271, 20.968], [7.755, 1.814, 15.485], [2.623, 2.533, 22.744], [7.87, 2.493, 20.784], [6.142, 3.4, 19.088], [8.203, 7.153, 15.37], [6.127, 7.782, 22.738], [7.874, 1.241, 22.368], [4.376, 10.268, 20.981], [2.625, 3.901, 21.268], [9.582, 3.759, 19.056], [2.701, 8.875, 19.128], [8.326, 8.619, 17.012], [10.387, 7.261, 12.479], [6.124, 9.154, 21.266], [9.624, 9.157, 21.254], [4.2, 7.223, 18.66], [4.256, 2.3, 18.649], [4.789, 0.422, 17.998], [4.375, 6.487, 22.365], [2.618, 7.785, 22.735], [9.617, 2.537, 22.746], [7.87, 7.742, 20.775], [0.946, 2.622, 18.233], [4.281, 8.38, 17.01], [9.626, 5.348, 22.788], [4.374, 5.016, 20.975], [9.876, 9.772, 12.157], [9.625, 7.788, 22.725], [6.081, 4.762, 17.352], [4.371, 2.489, 20.785], [2.623, 9.154, 21.26], [2.464, 1.239, 18.467], [2.528, 10.318, 15.563], [3.689, 2.822, 14.439], [7.679, 6.091, 16.977], [7.84, 7.496, 18.625], [9.626, 0.093, 22.786], [6.125, 5.341, 22.788], [6.268, 8.935, 19.069], [8.141, 5.678, 14.073], [8.057, 2.324, 18.703], [2.62, 0.091, 22.789], [0.773, 9.401, 17.393], [7.874, 5.02, 20.973], [0.877, 7.742, 20.772], [6.122, 2.534, 22.739], [9.623, 3.905, 21.269], [2.292, 6.473, 18.839], [7.59, 3.224, 16.944], [1.488, 10.199, 10.678], [7.399, 0.628, 17.836], [8.557, 3.047, 14.269], [5.585, 8.394, 13.617], [6.175, 10.244, 18.234], [2.72, 3.694, 19.106], [4.584, 3.178, 16.947], [3.133, 9.517, 13.962], [9.159, 0.422, 15.773], [4.97, 8.227, 15.591], [3.863, 4.547, 15.539], [9.752, 6.466, 18.626], [2.434, 5.051, 18.192], [1.182, 2.267, 16.302], [10.195, 5.035, 18.336], [6.002, 1.349, 14.734], [1.129, 3.088, 11.408], [9.481, 10.118, 17.35]]}, "structure_after_r2SCAN": {"cell_angstrom": [10.5, 10.5, 28.0], "elements": "O Si O O O Si Si Si Si O O Si O O Si O O Si O O O Si O O O O O Si Si Si O O O O O Si O Si O Si O O O Si Si O O O Si Si O O Si O Si O O O O O O Si O O Si O O O O O O Si Hf O O Hf O Hf O Hf O O Hf O Hf O O O O O Hf Hf Hf O O Hf O O O Hf O Hf O Hf O O O O Hf Hf Hf Hf O Hf O O O Hf O O O O O Hf O Hf O O O O Hf O O O O Hf O O O O O Hf O O O O O Be Be O O Be O Be Ti O Be O Be O O Ti", "tags": "000101101000011110101101111000110100010111000001100111101000011001010111222211211122221111112221221122221111221112222112212122111112211121222211111111111111111111", "positions_angstrom": [[9.705, 2.914, 5.286], [5.353, 4.503, 6.696], [2.316, 9.972, 5.81], [1.827, 8.957, 13.16], [0.91, 6.389, 7.626], [9.164, 4.547, 13.66], [6.533, 9.419, 10.952], [0.956, 6.766, 6.027], [0.285, 6.691, 11.019], [6.154, 0.969, 7.892], [7.594, 1.298, 5.724], [10.492, 2.656, 8.436], [0.578, 3.699, 7.34], [7.662, 8.526, 10.191], [4.794, 2.818, 10.94], [1.391, 7.276, 9.964], [1.046, 0.93, 13.13], [9.18, 1.547, 6.062], [5.406, 9.925, 9.912], [6.654, 5.392, 6.317], [1.401, 5.583, 11.754], [4.72, 1.721, 13.752], [1.204, 1.643, 8.814], [3.679, 0.514, 13.592], [5.485, 5.084, 15.385], [5.251, 2.116, 12.307], [9.282, 4.375, 12.044], [7.882, 5.614, 7.322], [3.874, 9.891, 6.347], [2.011, 6.292, 8.812], [9.404, 6.507, 10.151], [6.628, 6.176, 10.086], [5.508, 2.968, 6.179], [3.606, 3.86, 11.345], [10.183, 0.298, 5.713], [0.75, 9.684, 6.276], [4.953, 0.424, 5.644], [7.947, 7.067, 9.631], [9.308, 1.839, 7.661], [2.108, 4.314, 10.99], [9.645, 0.175, 9.722], [6.125, 3.632, 10.544], [0.666, 5.363, 5.204], [6.073, 1.426, 6.326], [3.725, 6.947, 6.509], [9.153, 5.271, 6.478], [5.13, 4.514, 8.317], [2.134, 4.799, 9.436], [9.997, 3.174, 11.248], [10.303, 4.247, 6.019], [4.221, 5.457, 6.052], [9.833, 3.429, 9.671], [0.719, 0.111, 9.27], [7.436, 0.212, 11.368], [6.339, 4.727, 9.411], [3.804, 10.355, 7.911], [9.317, 1.83, 11.735], [2.442, 7.147, 5.573], [4.506, 8.368, 6.272], [0.769, 9.697, 7.909], [0.193, 8.203, 5.81], [9.023, 0.334, 11.215], [10.155, 7.449, 15.247], [7.91, 7.113, 7.973], [4.909, 0.551, 8.861], [4.163, 8.486, 14.295], [7.689, 4.542, 8.544], [4.359, 1.807, 9.751], [3.37, 6.848, 8.105], [5.951, 8.703, 12.23], [2.701, 5.786, 14.785], [0.972, 10.031, 12.27], [0.82, 6.4, 22.342], [0.812, 2.397, 20.774], [0.82, 4.923, 20.958], [4.318, 1.146, 22.354], [6.39, 8.064, 14.956], [2.014, 1.52, 14.663], [2.57, 5.249, 22.774], [0.706, 7.777, 18.702], [0.936, 4.571, 17.637], [9.788, 1.246, 18.32], [6.068, 3.809, 21.248], [6.07, -0.003, 22.78], [0.817, 1.142, 22.354], [7.816, 10.176, 20.96], [5.987, 6.228, 18.765], [9.455, 8.892, 19.178], [0.131, 4.936, 14.198], [3.896, 5.448, 17.402], [0.966, 6.726, 13.99], [2.891, 9.997, 17.443], [7.819, 6.398, 22.345], [4.315, 7.646, 20.766], [0.818, 10.178, 20.952], [7.785, 1.868, 15.381], [2.567, 2.439, 22.728], [7.814, 2.399, 20.768], [6.093, 3.339, 19.072], [8.154, 7.15, 15.354], [6.071, 7.688, 22.722], [7.818, 1.147, 22.352], [4.319, 10.174, 20.965], [2.568, 3.807, 21.252], [9.523, 3.707, 19.044], [2.65, 8.829, 19.113], [8.256, 8.573, 17.019], [10.375, 7.318, 12.417], [6.068, 9.06, 21.25], [9.567, 9.063, 21.238], [4.168, 7.187, 18.634], [4.217, 2.261, 18.614], [4.742, 0.375, 17.998], [4.319, 6.393, 22.349], [2.562, 7.691, 22.719], [9.561, 2.443, 22.73], [7.814, 7.648, 20.759], [0.894, 2.58, 18.189], [4.227, 8.339, 16.981], [9.569, 5.254, 22.772], [4.318, 4.922, 20.959], [9.851, 9.818, 12.172], [9.569, 7.694, 22.709], [6.039, 4.712, 17.32], [4.315, 2.395, 20.769], [2.567, 9.06, 21.244], [2.418, 1.212, 18.4], [2.481, 10.301, 15.547], [3.646, 2.863, 14.414], [7.654, 6.037, 16.952], [7.792, 7.417, 18.604], [9.57, -0.001, 22.77], [6.069, 5.247, 22.773], [6.165, 8.836, 19.056], [8.102, 5.69, 14.05], [8.001, 2.247, 18.685], [2.564, -0.003, 22.773], [0.721, 9.348, 17.387], [7.818, 4.926, 20.957], [0.821, 7.648, 20.756], [6.065, 2.44, 22.723], [9.566, 3.811, 21.253], [2.253, 6.429, 18.838], [7.541, 3.149, 16.92], [1.478, 10.188, 10.68], [7.374, 0.511, 17.967], [8.684, 3.106, 14.269], [5.55, 8.398, 13.608], [6.103, 10.16, 18.236], [2.681, 3.651, 19.094], [4.534, 3.164, 16.928], [3.102, 9.53, 13.982], [9.066, 0.391, 15.78], [4.915, 8.202, 15.566], [3.803, 4.604, 15.514], [9.706, 6.408, 18.621], [2.383, 5.008, 18.196], [1.108, 2.242, 16.266], [10.136, 4.978, 18.323], [5.994, 1.458, 14.713], [1.123, 3.108, 11.423], [9.415, 10.075, 17.343]]}, "run_times": ["melt and quench of 2 cells with the learned potential PET-MAD, 64 runs (162 atoms): 3,351 to 7,059 s each on 4 vCPUs (AMD EPYC).", "r²SCAN relaxation, 128 runs (162 atoms): 124 to 1,234 s each on 16 vCPUs (AMD EPYC, Intel Xeon).", "HSE06 single point, 4 runs (162 atoms): 381 to 1,154 s each on 16 vCPUs (AMD EPYC, Intel Xeon)."]}